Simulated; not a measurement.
{"formula": "Ni7PdSi8", "space_group": "P-1", "property": "plasma frequency and Fermi velocity", "method": {"name": "r²SCAN", "program": "The DFT code and BoltzTraP2 26.3.1", "known_error": "In our tests on 28 metals, its plasma frequencies missed the measured ones by 13% in the median and were mostly too high, most of all in the magnets Fe and FeSn, at 1.7 and 2.6 times the measured."}, "notes": ["BoltzTraP2 interpolated the bands from 6301 irreducible k-points. The sums over the Fermi surface are at 300 K, without spin–orbit coupling. The plasma frequency is Drude's, unscreened. All electrons are taken to have one mean free path λ, which isn't calculated. Correlations that make electrons heavier are left out."], "values": {"plasma_frequency_eV": 4.67, "rms_fermi_velocity_1e5_m_per_s": 6.36, "resistivity_times_mean_free_path_1e-16_ohm_m2": 15.2, "lowest_plasma_frequency_eV": 4.29, "highest_plasma_frequency_eV": 4.85, "resistivity_times_mean_free_path_along_best_axis_1e-16_ohm_m2": 13.8, "resistivity_times_mean_free_path_along_worst_axis_1e-16_ohm_m2": 17.0}, "structure": {"cell": {"a": 7.653, "b": 7.67, "c": 8.481, "alpha": 114.39, "beta": 114.27, "gamma": 94.95}, "sites": [["Ni", "2i", 0.029, 0.3393, 0.3773], ["Ni", "2i", 0.1616, 0.9668, 0.6213], ["Ni", "2i", 0.2247, 0.9147, 0.1267], ["Ni", "2i", 0.2777, 0.5907, 0.8701], ["Ni", "2i", 0.3405, 0.5273, 0.3751], ["Ni", "2i", 0.4137, 0.2195, 0.1277], ["Ni", "2i", 0.4686, 0.1564, 0.6196], ["Pd", "2i", 0.0921, 0.2783, 0.8748], ["Si", "2i", 0.064, 0.6349, 0.382], ["Si", "2i", 0.1118, 0.1894, 0.1309], ["Si", "2i", 0.1414, 0.0673, 0.3821], ["Si", "2i", 0.2111, 0.622, 0.1345], ["Si", "2i", 0.3063, 0.8897, 0.8744], ["Si", "2i", 0.3629, 0.4448, 0.6257], ["Si", "2i", 0.4016, 0.3053, 0.8747], ["Si", "2i", 0.4418, 0.8598, 0.6236]], "relaxed_in": "r²SCAN", "starting_structure": "an ordered model of a disordered alloy, made by putting other elements into a structure from the Materials Project or the Crystallography Open Database and relaxing it with the learned potential PET-OMat"}, "ground_state": {"method": "r²SCAN", "program": "dft", "energy_above_hull_meV_per_atom": 21, "magnetic_order": "none"}, "notes_on_the_results": {"notes": ["The plasma frequency is 4.85 eV at 7° from the normal to the ab plane, 4.84 at 46° from b and 4.29 at 41° from a, with a root mean square of 4.67.", "The resistivity times λ is 13.8 × 10⁻¹⁶ Ω m² at 46° from b, 15.0 at 7° from the normal to the ab plane and 17.0 at 42° from a, with a harmonic mean of 15.2."]}, "run_times": {"this_property": ["r²SCAN single point with band energies, 26 runs (32 atoms, 5×5×5 k-mesh): from 38 s (bands at 112 k-points) to 1.8 min (bands at 484 k-points) on 16 vCPUs (AMD EPYC), summing to 37 min.", "BoltzTraP2, band interpolation and Boltzmann transport, 4 runs (32 atoms, 10 bands): from 6 s (112 irreducible k-points) to 20 s (2,168 irreducible k-points) on 4 vCPUs (Intel Xeon), summing to 41 s.", "BoltzTraP2, band interpolation and Boltzmann transport (32 atoms, 10 bands, 6,301 irreducible k-points): 93 s on 32 vCPUs (AMD EPYC).", "Together these used 11 vCPU-hours."]}}